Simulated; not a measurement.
{"formula": "MnCoGa2", "space_group": "P4/mmm", "property": "relaxed structure and formation energy", "method": {"name": "r²SCAN", "program": "dft", "known_error": "On magnetic metals in our tests, it missed measured formation enthalpies by 0.08 eV per atom and volumes by 2% on average. Its competing phases and elements may have used one too. Put on one zero, their energies agreed within 0.13 meV per atom in nine of ten, but about one magnetic run in fifty ended in another state."}, "notes": ["A learned potential took the relaxation's first steps, and DFT finished it. No distortion of lower symmetry was looked for, except any that an order of spins or orbitals brings, so the crystal may be unstable against one.", "The hull is built from a list of measured and predicted phases of these elements, in the same method. Most of those were relaxed by a learned potential and then loosely by DFT, which in a few left the potential's cell as it was.", "In our tests the cohesive energies of 22 transition metals missed by 0.4 eV per atom on average, and a compound carries its elements' errors in proportion.", "The states at the Fermi level are averaged over about 0.1 eV.", "The formation energy is relative to antiferromagnetic δ-Mn (lower in r²SCAN than its usual form), ferromagnetic fcc Co (lower in r²SCAN than its usual form) and α-Ga.", "r²SCAN puts the magnetic metals Cr, Fe and Co too low in energy beside many of their compounds, so one that has been made can seem unstable, most of all where that element is among its competing phases. In our tests, the formation energies of CoSb, Co₂P, Zr₂Co, HfCo₂, FeGe, FeSi and Cr₃Si lay about 0.1 to 0.2 eV per atom above measured ones, but those of Pt's alloys with Cr or Fe (CrPt₃, FePt, FePt₃ and Fe₃Pt) lay about as far below.", "r²SCAN can give a metal moments that are too large, or that the real one lacks, and can choose the wrong order."], "structure": {"cell": {"a": 2.808, "c": 6.494}, "sites": [["Mn", "1a", 0, 0, 0], ["Co", "1b", 0, 0, 0.5], ["Ga", "2h", 0.5, 0.5, 0.2746]], "relaxed_in": "r²SCAN", "before_relaxation": {"source": "a calculated one from the Alexandria database", "space_group": "P4/mmm", "cell": {"a": 2.793, "c": 6.5}, "sites": [["Mn", "1a", 0, 0, 0], ["Co", "1b", 0, 0, 0.5], ["Ga", "2h", 0.5, 0.5, 0.2659]]}}, "values": {"formation_energy_eV_per_atom": -0.185, "energy_above_hull_meV_per_atom": 49, "cohesive_energy_eV_per_atom": 3.59, "band_gap_eV": 0.0, "states_at_fermi_level_per_eV_per_atom": 0.4, "unenhanced_sommerfeld_coefficient_mJ_per_K2_per_mol_of_atoms": 0.94, "density_g_per_cm3": 8.22, "volume_Å3_per_atom": 12.8, "magnetic_order": "ferrimagnetic", "kind_of_order_is_decided_in_this_method": true, "net_moment_μB_per_formula_unit": 2.58, "dimensions_of_bonding": 3, "is_polar": false, "nearest_neighbours_Å": {"Co–Ga": 2.47, "Mn–Ga": 2.67}, "neighbours": {"Mn": "8 Ga at 2.67 Å and 4 Mn at 2.81 Å [cuboctahedron]", "Co": "8 Ga at 2.47 Å and 4 Co at 2.81 Å [distorted cuboctahedron]", "Ga": "4 Co at 2.47 Å, 4 Mn at 2.67 Å and 4 Ga at 2.81 Å"}, "shortest_distances_of_other_pairs_Å": {"Mn–Co": 3.25}, "lowest_mixture_of_other_formulas": [{"formula": "CoGa2", "space_group": "P4/mmm", "share_of_atoms": 0.5, "formation_energy_eV_per_atom": -0.204, "structure_is_by_analogy": true}, {"formula": "Mn2CoGa", "space_group": "Cmcm", "share_of_atoms": 0.333, "formation_energy_eV_per_atom": -0.277, "structure_is_from": "our own calculations"}, {"formula": "MnGa", "space_group": "P4/mmm", "share_of_atoms": 0.167, "formation_energy_eV_per_atom": -0.236, "structure_is_from": "the Materials Project"}], "energy_above_that_mixture_meV_per_atom": 49}, "measured": ["Measured on CoMnGa2 (Fm-3m): saturation moment per atom 0.335 μB (5 K, magnetometry).", "Measured on MnGa2Co (Fm-3m): volume 12.47 Å³/atom (diffraction)."], "notes_on_the_results": {"notes": ["Another structure of this formula, one from the Materials Project in space group Fm-3m, lies 57 meV per atom above the crystal.", "The relaxed crystal is itself among the listed phases, one from Alexandria."]}, "run_times": {"relaxation_and_ground_state": ["The learned potential PET-OMat, first guess at the structure, which DFT may not use (4 atoms): 8 s on 4 vCPUs (AMD EPYC).", "r²SCAN single point, 2 runs (spin-polarised): 27 s (4 atoms, 192 k-points) and 29 s (8 atoms, 392 k-points, light settings) on 4 vCPUs (AMD EPYC).", "r²SCAN relaxation (4 atoms, 726 k-points, spin-polarised, 6 steps): 18 s on 4 vCPUs (AMD EPYC).", "r²SCAN relaxation, 4 runs (spin-polarised): from 11 s (16 atoms, 196 k-points, 2 steps) to 21 s (16 atoms, 196 k-points, 8 steps) on 16 vCPUs (AMD EPYC), summing to 61 s.", "r²SCAN single point, 13 runs (spin-polarised): from 6 s (4 atoms, 784 k-points, light settings) to 27 s (8 atoms, 864 k-points) on 4 vCPUs (AMD EPYC), summing to 3.0 min.", "r²SCAN single point (16 atoms, 216 k-points, spin-polarised, light settings): 10 s on 16 vCPUs (AMD EPYC).", "r²SCAN single point with band energies (4 atoms, 4,046 k-points, bands at 374 k-points, spin-polarised): 10 s on 16 vCPUs (AMD EPYC).", "Together these used 39 vCPU-minutes."]}}